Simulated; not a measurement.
{"formula": "Ba2ZnWO6", "space_group": "Fm-3m", "property": "the electronic and static permittivities, Born charges and optical vibrations at Γ", "method": {"name": "the dielectric response, starting from the crystal as relaxed in revPBE", "program": "our DFT code", "run_in": "revPBE", "as_run": ["Our DFT code calculated the response to a field and the vibrations at Γ by perturbation theory in revPBE, for the relaxed crystal."], "by_quantity": ["birefringence: revPBE, of the electrons alone, at long wavelengths; in size", "refractive index: revPBE, of the electrons alone, at long wavelengths"], "in_general": "Perturbation theory gives the electronic permittivity and, except in most magnets, the Born charges. Where it can't take the ground state's functional, another stands in. Harmonic vibrations give the ions' part. Against measurements, r²SCAN's electronic permittivity was typically 5% off (HSE06's 2%), at worst 31% high or 66% low, and the top frequency 3%. Across 120 crystals, r²SCAN's static permittivity was typically 4% off below 20, and 21% above. Our DFT code gives the electrons' response and force constants. A repeat uses VASP. Our own scripts take slopes where runs give only forces or Berry phases, impose symmetry and sum rules, find the modes, and apply Gonze and Lee's formulas."}, "notes": ["Our DFT code calculated the response to a field and the vibrations at Γ by perturbation theory in revPBE, for the relaxed crystal."], "structure": {"cell": {"a": 8.262}, "sites": [["Ba", "8c", 0.25, 0.25, 0.25], ["Zn", "4a", 0, 0, 0], ["W", "4b", 0.5, 0.5, 0.5], ["O", "24e", 0.2641, 0, 0]], "relaxed_in": "revPBE", "starting_structure": "a calculated one from the Materials Project"}, "values": {"electronic_permittivity": 4.88, "static_permittivity": 53.1, "refractive_index": 2.208, "birefringence": 0, "lowest_optical_vibration_at_Γ_in_cm⁻¹": 92, "highest_vibration_at_Γ_without_the_longitudinal_shift_in_cm⁻¹": 764, "highest_vibration_at_Γ_with_the_longitudinal_shift_in_cm⁻¹": 764}, "notes_on_the_results": {"notes": ["Electronic permittivity ε∞, with the ions held: 4.88. Well below the gap and above the vibrations, the mean gives a refractive index of 2.208.", "Born charges in e, as means over directions: Ba +2.83, Zn +3.30, W +7.01, O −2.66 (principal values −4.24, −1.87 and −1.87).", "Static permittivity, with the ions free and the cell held: 53.1. Of the 48.3 that the ions add to the mean, 30.9 comes from the vibration at 104 cm⁻¹ (kinetic energy 40% Ba, 34% O and 22% W), 10.7 from that at 119 cm⁻¹ (79% Zn and 15% Ba) and 5.30 from that at 284 cm⁻¹ (50% O and 44% W). The polar vibrations' mean frequency, weighted by what each adds and taken over inverse squares, is 114 cm⁻¹.", "Optical vibrations at Γ, without the longitudinal shift, in cm⁻¹: 92 (×3), 103 (×3), 104* (×3), 119* (×3), 234 (×3), 284* (×3), 404 (×3), 490 (×2), 532* (×3), 764. Those marked * are infrared-active. The lowest one's kinetic energy is 100% O, and the highest one's 100% O. With the field that a long polar wave brings, the polar vibrations reach 657 cm⁻¹ at most, so the highest frequency is still the 764 of one that isn't polar."]}, "run_times": {"this_calculation": ["Our DFT code, revPBE DFPT Γ-point phonons, permittivity and Born charges with their ground state (10 atoms, 4×4×4 k-mesh, 4×4×4 k-mesh for the field's response in a reduced basis): 1.8 min on 4 vCPUs (Intel Xeon)."]}}